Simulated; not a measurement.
{"formula": "LiAlSiO4", "space_group": "R3", "property": "refractive index and optical absorption", "method": {"name": "r²SCAN by independent particles, moved to HSE06's gap, without excitons, local fields, phonons or spin–orbit coupling", "program": "dft", "known_error": "In our tests on 54 crystals with direct gaps over 1.2 eV, it missed the refractive index measured below the gap by 3% on average, while Abbe numbers were about a quarter too high, and absorption near the edge was often only half the measured."}, "notes": ["The onsets share the error of HSE06's gap. In our tests on 19 crystals other than halides to which it gave over 6 eV, HSE06 missed the measured gap, mostly an edge of absorption, by 0.65 eV on average, and was usually too narrow.", "The remaining notes are on the crystal's structure and ground state.", "The gap in r²SCAN is typically 20 to 30% too narrow, by our tests."], "values": {"refractive_index_at_long_wavelengths": 1.55, "electronic_permittivity": 2.41, "refractive_index_at_589_nm": 1.56, "refractive_index_at_589_nm_by_polarisation": {"across c": 1.56, "along c": 1.57}, "birefringence_at_long_wavelengths": 0.006, "birefringence_at_589_nm": 0.006, "abbe_number": 81, "onset_of_direct_absorption_at_1_per_μm_eV": 7.61, "onset_above_band_gap_eV": 0.58, "onset_of_direct_absorption_at_10_per_μm_eV": 8.47, "direct_absorption_at_589_nm_per_μm": 0, "efficiency_of_an_ideal_solar_cell_0.5_μm_thick_by_direct_absorption_percent": 0.0}, "measured": ["The measured refractive index is 1.586, for visible light polarised along c (quoted by Fleischer et al., U.S. Geological Survey Bulletin 1627, 1984).", "The measured refractive index is 1.572, for visible light polarised in the basal plane (quoted by Fleischer et al., U.S. Geological Survey Bulletin 1627, 1984).", "An index that is measured with visible or near-infrared light lies above its long-wavelength limit, and the more so the nearer the light is to the gap.", "Measured on LiAlSiO4 (eucryptite): size of the birefringence 0.014 (at 589 nm)."], "structure": {"cell": {"a": 13.473, "c": 8.986}, "sites": [["Li", "9b", 0.0168, 0.2061, 0], ["Li", "9b", 0.1438, 0.6869, 0.164], ["Al", "9b", 0.0177, 0.2147, 0.3317], ["Al", "9b", 0.1362, 0.6783, 0.4983], ["Si", "9b", 0.0111, 0.2091, 0.6662], ["Si", "9b", 0.1365, 0.6829, 0.8327], ["O", "9b", 0.0107, 0.3417, 0.3321], ["O", "9b", 0.0116, 0.6745, 0.8329], ["O", "9b", 0.0673, 0.2009, 0.5085], ["O", "9b", 0.0865, 0.2098, 0.807], ["O", "9b", 0.1036, 0.216, 0.1848], ["O", "9b", 0.1996, 0.7335, 0.6727], ["O", "9b", 0.2138, 0.7623, 0.9708], ["O", "9b", 0.2156, 0.1173, 0.683]], "relaxed_in": "r²SCAN", "starting_structure": "a measured one from the Crystallography Open Database"}, "ground_state": {"method": "r²SCAN", "program": "dft", "energy_above_hull_meV_per_atom": 0, "magnetic_order": "none"}, "notes_on_the_results": {"notes": ["Every transition is moved up by 1.16 eV, which makes the least direct gap 7.14 eV, as in HSE06. The band gap in HSE06 is 7.03 eV, and without phonons nothing is absorbed between the two.", "The transition across r²SCAN's least direct gap, at Γ, is weak: its Kane energy 2|p|²/m is 0.51 eV, as a mean over polarisations (0.00 across c and 1.5 along c). That is summed over the 2 transitions within about 0.03 eV of the lowest. The first transition at that point whose mean Kane energy is 1 eV or more lies 0.94 eV higher.", "Direct absorption that is under 1 per μm, but can still matter in a thick piece, begins at the least direct gap of 7.14 eV.", "Some polarisation reaches 1 per μm at 7.23 eV, and at 8.00 eV all of them do, a spread of 0.77 eV. By axis, it is first reached at 8.00 eV across c and 7.23 eV along c.", "Up to 14 eV, the mean ε₂, smoothed, has a peak of 2.7 at 12.6 eV."]}, "run_times": {"this_property": ["HSE06 single point with band energies (42 atoms, 3×3×3 k-mesh, bands at 4 k-points): 84 s on 16 vCPUs (AMD EPYC).", "r²SCAN single point with independent-particle optics, 2 runs (42 atoms, 54 k-points): 23 s (1 k-point for the optics, 78 empty bands) and 8.3 min (116 empty bands) on 16 vCPUs (AMD EPYC).", "Together these used 2.7 vCPU-hours."]}}